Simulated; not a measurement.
{"formula": "Al4Sb3As", "space_group": "P-43m", "property": "a dopant's or impurity's charge states, levels and formation energy", "of": {"defect": "Ba on Al's site"}, "series": ["Guests on Al's site in Al4Sb3As (P-43m)", "Ba on Al's site in different crystals"], "results": {"r²SCAN+rVV10": {"method": {"name": "r²SCAN+rVV10 supercell at one k-point, searched from several starting structures in PBEsol, corrected for its size, and set against HSE06's band edges", "program": "VASP 6.6.1 for the supercells and the alignment of the band edges, and our DFT code for the host's permittivities, gap in HSE06 and competing phases, with our own scripts for the search, the relaxations and the size correction", "known_error": "As it's run here, 23 levels of single acceptors were 0.20 eV from measured ones on average, or 48% of their mean depth, and mostly too deep. It gave no value for 1 more, which may be the harder ones. The tests of the method as it's run here weren't blind: the calculation, and our rules for which values count, were refined after results on those cases had been seen, though nothing was fitted to them. With earlier builds and no larger supercell, a blind test missed our pass mark on 15 acceptors, whose depths were 0.20 eV from measured ones on average (75% of the mean depth), and mostly too large. Formation energies were checked only for 8 interstitial 3d metals in Si, and were 0.43 eV (16%) from measured ones on average, and mostly too low.", "formation_energies": "They are VASP's, all lowered by 0.01 eV, which is our DFT code's difference from it on single points at a charge of −1, each with its own elements. That is because VASP's PAW files here are lighter."}, "values": {"host_band_gap_in_HSE06_eV": 1.42, "stable_charges": [1, 0, -1], "transition_levels": [{"charges": "+1/0", "above_valence_band_eV": 0.17, "below_conduction_band_eV": 1.25}, {"charges": "0/-1", "above_valence_band_eV": 0.67, "below_conduction_band_eV": 0.76}], "formation_energy_with_fermi_level_at_valence_band_top_eV": {"+3": 3.08, "+2": 2.78, "+1": 2.74, "0": 2.91, "-1": 3.58}, "formation_energy_with_fermi_level_in_mid_gap_eV": 2.87, "growth_for_these_energies": {"favours_the_defect": "most", "chemical_potentials_from_elements_at_0_K_eV": {"Ba": -2.43, "Al": -0.35}, "in_equilibrium_with": ["the phases into which the crystal would decompose, in its place", "solid AlSb from the Materials Project", "solid BaSb₂ from the Materials Project", "solid Ba₇Al₄Sb₉ from the Materials Project"]}, "unpaired_electrons": {"+1": 0, "0": 1, "-1": 0}, "capture_of_a_carrier": {"charge_before": 0, "captures": "electron", "zero_phonon_line_eV": 0.76, "relaxation_energy_eV": 0.17, "mean_phonon_energy_meV": null, "huang_rhys_factor": null, "classical_barrier_to_nonradiative_capture_eV": null, "emission_peak_if_radiative_eV": 0.59, "emission_width_at_300_K_eV": null}}, "bader_charges": {"method": "Bader's partition of r²SCAN+rVV10's density in our DFT code, on VASP's structures and spins, in units of e. They are usually much smaller than formal charges.", "by_the_cell's_charge": {"+1": {"guest": 1.25, "atom_that_it_replaces": 1.91, "nearest_neighbours": [{"element": "Al", "count": 1, "mean_charge": 1.87, "in_the_perfect_crystal": 1.91}, {"element": "Sb", "count": 3, "mean_charge": -1.63, "in_the_perfect_crystal": -1.87}, {"element": "As", "count": 1, "mean_charge": -1.73, "in_the_perfect_crystal": -2.03}]}, "0": {"guest": 1.26, "atom_that_it_replaces": 1.91, "nearest_neighbours": [{"element": "Sb", "count": 3, "mean_charge": -1.69, "in_the_perfect_crystal": -1.87}, {"element": "As", "count": 1, "mean_charge": -1.92, "in_the_perfect_crystal": -2.03}]}, "−1": {"guest": 1.27, "atom_that_it_replaces": 1.91, "nearest_neighbours": [{"element": "Al", "count": 1, "mean_charge": 1.84, "in_the_perfect_crystal": 1.91}, {"element": "Sb", "count": 3, "mean_charge": -1.82, "in_the_perfect_crystal": -1.87}, {"element": "As", "count": 1, "mean_charge": -1.93, "in_the_perfect_crystal": -2.03}]}}}, "second_code": {"method": "Our DFT code repeated the stable states in r²SCAN+rVV10 as single points on VASP's structures and spins, with its own PAW files and its own energies of the elements. It then searched each for a lower electronic state, with the spin free and the atoms held. The structures, the band edges, any change in a larger supercell and any hydrogen-like estimate are taken from the first calculation, so those aren't checked.", "levels_above_valence_band": {"(+1/0)": {"VASP_eV": 0.17, "dft_eV": 0.17, "difference_as_percent_of_the_gap": 0.1}, "(0/−1)": {"VASP_eV": 0.67, "dft_eV": 0.67, "difference_as_percent_of_the_gap": 0.0}}, "formation_energy_from_the_elements_in_mid_gap": {"VASP_eV": 0.79, "dft_eV": 0.78, "difference_as_percent": -0.9}, "search_by_charge": {"+1": "It found no state more than 0.05 eV lower.", "0": "It found no state more than 0.05 eV lower.", "−1": "It found no state more than 0.05 eV lower."}}, "g0w0": {"method": "Our DFT code ran G₀W₀ from r²SCAN, without spin–orbit coupling, on the host's own cell, with a k-mesh of 4×4×4, and on the defect's closed shells, with the supercell's 48 sites and one k-point. A closed shell's quasiparticle gives the level with the atoms held, and our own code corrects that for the cell's size, taking its charge as a point. VASP's energy of the relaxation that follows is added where an electron leaves, and subtracted where one arrives. A level that takes several electrons at once is the mean of its steps. These levels weren't converged in the cell's size or checked against measurements, and a d or f level can depend strongly on the functional from which G₀W₀ starts.", "host's_gap_eV": 1.66, "levels": {"(+1/0)": {"r²SCAN+rVV10's_level_as_percent_of_HSE06's_gap": 12, "G₀W₀'s_level_above_its_valence_band_eV": 0.22, "as_percent_of_its_gap": 13, "steps": [{"from_charge": 1, "to_charge": 0, "G₀W₀'s_level_with_the_atoms_held_eV": 0.3, "r²SCAN+rVV10's_relaxation_energy_eV": 0.09}]}, "(0/−1)": {"r²SCAN+rVV10's_level_as_percent_of_HSE06's_gap": 47, "G₀W₀'s_level_above_its_valence_band_eV": 0.66, "as_percent_of_its_gap": 39, "steps": [{"from_charge": -1, "to_charge": 0, "G₀W₀'s_level_with_the_atoms_held_eV": 0.36, "r²SCAN+rVV10's_relaxation_energy_eV": 0.29}]}}}}, "HSE06": {"method": {"name": "HSE06 supercell at one k-point, with the atoms relaxed from where r²SCAN+rVV10 left them after a search in PBEsol, and from its own state with a further hole, and corrected for its size", "program": "Our DFT code, after the semilocal runs in VASP 6.6.1, with our own scripts for the search, the relaxations and the size correction", "known_error": "As it's run here, 22 levels of single acceptors were 0.12 eV from measured ones on average, or 29% of their mean depth. It gave no value for 2 more, which may be the harder ones. The tests of the method as it's run here weren't blind: the calculation, and our rules for which values count, were refined after results on those cases had been seen, though nothing was fitted to them."}, "values": {"host_band_gap_eV": 1.42, "stable_charges": [1, 0, -1], "further_charges_may_be_stable": true, "transition_levels": [{"charges": "+1/0", "above_valence_band_eV": 0.07, "below_conduction_band_eV": 1.36}, {"charges": "0/-1", "above_valence_band_eV": 0.53, "below_conduction_band_eV": 0.89}]}}, "DD-RSH-CAM": {"method": {"name": "DD-RSH-CAM supercell at one k-point, with the atoms relaxed from where r²SCAN+rVV10 left them after a search in PBEsol, and from its own state with a further hole, and corrected for its size", "program": "Our DFT code, after the semilocal runs in VASP 6.6.1, with our own scripts for the search, the relaxations and the size correction", "known_error": "As it's run here, 20 levels of single acceptors were 0.53 eV from measured ones on average, or 122% of their mean depth, and mostly too deep. We count that as a miss. It gave no value for 4 more, which may be the harder ones. The tests of the method as it's run here weren't blind: the calculation, and our rules for which values count, were refined after results on those cases had been seen, though nothing was fitted to them."}, "values": {"host_band_gap_eV": 1.47, "stable_charges": [1, 0, -1], "transition_levels": [{"charges": "+1/0", "above_valence_band_eV": 0.09, "below_conduction_band_eV": 1.38}, {"charges": "0/-1", "above_valence_band_eV": 0.59, "below_conduction_band_eV": 0.88}], "capture_of_a_carrier": {"charge_before": 0, "captures": "electron", "zero_phonon_line_eV": 0.88, "relaxation_energy_eV": 0.16, "mean_phonon_energy_meV": null, "huang_rhys_factor": null, "classical_barrier_to_nonradiative_capture_eV": null, "emission_peak_if_radiative_eV": 0.72, "emission_width_at_300_K_eV": null}}}}, "formation_energy_from_the_elements_in_mid_gap": {"about": "The guest comes from its element at 0 K, and any atom that it replaces returns to its own, so no compound limits their chemical potentials. The Fermi level is in the middle of HSE06's gap, and each method has its own lowest charge there. The elements have r²SCAN's structures and magnetic orders in each method, but for weak moments and moves worth under 0.05 eV, and any change that r²SCAN found in a larger supercell is added in each, unless the notes on HSE06 say otherwise. Unless it's noted otherwise, the r²SCAN and rev-vdW-DF2 values are VASP's, shifted by our DFT code's difference from it on single points in r²SCAN. The HSE06 value comes from the same code and supercells as its levels, with no dispersion forces. The rev-vdW-DF2 value comes from single points in VASP on r²SCAN's structures and spins, at each charge within 0.5 eV of the lowest in r²SCAN. HSE06's and rev-vdW-DF2's formation energies haven't been checked against measurements.", "r²SCAN+rVV10": {"program": "VASP, shifted towards our DFT code", "charge": -1, "energy_eV": 0.78}, "HSE06": {"program": "our DFT code", "charge": -1, "energy_eV": 0.99, "by_charge_with_fermi_level_at_valence_band_top_eV": {"+1": 1.1, "0": 1.17, "−1": 1.7}}, "rev-vdW-DF2": {"program": "VASP, shifted towards our DFT code", "charge": -1, "energy_eV": 0.87}, "agreement": {"on_the_sign": "they agree", "spread_eV": 0.21, "spread_as_percent_of_the_mean_size": 24}}, "explaining_quantities": {"about": "These are for the first supercell, and the charges that came out stable, except those whose energy is only an estimate. Each functional relaxes from the last one's structure, and stops once it's predicted to gain under 8 meV more (16 in r²SCAN, after its first step), so distances may be a few hundredths of an Å off its own minimum, or still the last one's. One k-point can split bonds that should be equal, by as much as 6% for a soft centre in a narrow gap, and so a splitting of that size doesn't show a real distortion. A guest's move off its site may be false too. Orbitals are Kohn–Sham ones at the supercell's one k-point, which misses the band edges, and count from that functional's own valence-band top with no correction for the cell's charge, so they aren't transition levels. The nearest atoms needn't all be bonded.", "host_band_edges_on_r²SCAN+rVV10's_structure_with_the_mean_potentials_aligned": {"r²SCAN+rVV10": {"valence_band_top_eV": 0.0, "conduction_band_bottom_eV": 1.13}, "HSE06": {"valence_band_top_eV": -0.26, "conduction_band_bottom_eV": 1.17}}, "host_static_permittivity_in_r²SCAN_principal_values": [11.3, 11.3, 11.3], "r²SCAN+rVV10": {"moments_and_shares": "within VASP's atomic spheres", "nearest_atoms_of_the_replaced_atom_Å": {"As": [2.51], "Sb": [2.65, 2.65, 2.65]}, "by_charge": {"+1": {"nearest_atoms_Å": {"As": [2.96], "Sb": [3.13, 3.31, 3.34], "Al": [3.61]}, "guest_off_its_site_Å": 1.04, "largest_move_of_a_host_atom_Å": 0.91, "the_cell's_moment_μB": 0, "highest_filled_orbital": {"eV": -0.24, "percent_on_the_guest": 4}, "lowest_empty_orbital": {"eV": 0.1, "percent_on_the_guest": 6}}, "0": {"nearest_atoms_Å": {"As": [2.99], "Sb": [3.14, 3.3, 3.31], "Al": [3.68, 3.69]}, "guest_off_its_site_Å": 0.99, "largest_move_of_a_host_atom_Å": 0.92, "the_cell's_moment_μB": 1, "moment_on_the_guest_μB": 0.02, "highest_filled_orbital": {"eV": 0.0, "percent_on_the_guest": 5}, "lowest_empty_orbital": {"eV": 0.47, "percent_on_the_guest": 6}}, "-1": {"nearest_atoms_Å": {"As": [3.07], "Sb": [3.17, 3.19, 3.32], "Al": [3.51, 3.79, 3.82]}, "guest_off_its_site_Å": 0.9, "largest_move_of_a_host_atom_Å": 1.36, "the_cell's_moment_μB": 0, "highest_filled_orbital": {"eV": 0.07, "percent_on_the_guest": 6}, "lowest_empty_orbital": {"eV": 1.6, "percent_on_the_guest": 4}}}}, "HSE06": {"moments_and_shares": "Hirshfeld's and Voronoi's, in our DFT code", "nearest_atoms_of_the_replaced_atom_Å": {"As": [2.51], "Sb": [2.65, 2.65, 2.65]}, "by_charge": {"+1": {"nearest_atoms_Å": {"As": [2.96], "Sb": [3.16, 3.28, 3.33], "Al": [3.59]}, "guest_off_its_site_Å": 1.01, "largest_move_of_a_host_atom_Å": 0.94, "the_cell's_moment_μB": 0, "highest_filled_orbital": {"eV": -0.32, "percent_on_the_guest": 6}, "lowest_empty_orbital": {"eV": 0.38, "percent_on_the_guest": 6}}, "0": {"nearest_atoms_Å": {"As": [2.97], "Sb": [3.2, 3.27, 3.28], "Al": [3.67, 3.69]}, "guest_off_its_site_Å": 0.94, "largest_move_of_a_host_atom_Å": 0.94, "the_cell's_moment_μB": 1, "moment_on_the_guest_μB": 0.07, "highest_filled_orbital": {"eV": -0.02, "percent_on_the_guest": 4}, "lowest_empty_orbital": {"eV": 0.72, "percent_on_the_guest": 6}}, "-1": {"nearest_atoms_Å": {"As": [3.04], "Sb": [3.18, 3.18, 3.26], "Al": [3.53, 3.77, 3.79]}, "guest_off_its_site_Å": 0.87, "largest_move_of_a_host_atom_Å": 1.32, "the_cell's_moment_μB": 0, "highest_filled_orbital": {"eV": 0.03, "percent_on_the_guest": 5}, "lowest_empty_orbital": {"eV": 1.94, "percent_on_the_guest": 5}}}}, "DD-RSH-CAM": {"moments_and_shares": "Hirshfeld's and Voronoi's, in our DFT code", "nearest_atoms_of_the_replaced_atom_Å": {"As": [2.51], "Sb": [2.65, 2.65, 2.65]}, "by_charge": {"+1": {"nearest_atoms_Å": {"As": [2.97], "Sb": [3.18, 3.29, 3.32], "Al": [3.59, 3.71]}, "guest_off_its_site_Å": 1.05, "largest_move_of_a_host_atom_Å": 0.94, "the_cell's_moment_μB": 0, "highest_filled_orbital": {"eV": -0.29, "percent_on_the_guest": 6}, "lowest_empty_orbital": {"eV": 0.48, "percent_on_the_guest": 4}}, "0": {"nearest_atoms_Å": {"As": [2.97], "Sb": [3.2, 3.27, 3.27], "Al": [3.67, 3.68]}, "guest_off_its_site_Å": 0.95, "largest_move_of_a_host_atom_Å": 0.94, "the_cell's_moment_μB": 1, "moment_on_the_guest_μB": 0.06, "highest_filled_orbital": {"eV": -0.02, "percent_on_the_guest": 4}, "lowest_empty_orbital": {"eV": 0.82, "percent_on_the_guest": 5}}, "-1": {"nearest_atoms_Å": {"As": [3.04], "Sb": [3.17, 3.18, 3.25], "Al": [3.52, 3.76, 3.78]}, "guest_off_its_site_Å": 0.88, "largest_move_of_a_host_atom_Å": 1.33, "the_cell's_moment_μB": 0, "highest_filled_orbital": {"eV": 0.02, "percent_on_the_guest": 5}, "lowest_empty_orbital": {"eV": 1.98, "percent_on_the_guest": 5}}}}}, "structure": {"host": {"relaxed_in": "r²SCAN+rVV10", "relaxed_by": "our DFT code", "cell": {"a": 6.035}, "sites": [["Al", "4e", 0.2401, 0.2401, 0.2401], ["Sb", "3c", 0, 0.5, 0.5], ["As", "1a", 0, 0, 0]], "starting_structure": "an ordered model of a disordered alloy, made by putting other elements into a structure from the Materials Project or the Crystallography Open Database and relaxing it with the learned potential PET-OMat"}, "defect_in_r²SCAN+rVV10": {"supercell_vectors_Å": [[-6.035, -6.035, 6.035], [-6.035, 6.035, 6.035], [-6.035, 0.0, -12.07]], "the_16_nearest_atoms_from_the_guest_by_charge_Å": {"+1": [["As", -0.88, -2.1, -1.9], ["Sb", -0.83, 2.01, 2.25], ["Sb", 2.67, 1.5, -1.25], ["Sb", 2.54, -1.42, 1.65], ["Al", -1.98, -0.15, -3.01], ["Al", -1.91, 3.18, 0.08], ["Al", -1.96, -3.2, 0.05], ["Al", -1.91, -0.17, 3.33], ["Sb", -3.36, 1.43, -1.35], ["Sb", -3.38, -1.56, 1.6], ["Al", 1.18, 3.0, -2.77], ["Al", 1.09, -3.12, -2.93], ["Al", 1.12, -2.96, 3.21], ["Sb", -0.37, 1.48, -4.34], ["As", -0.34, 4.47, -1.37], ["Sb", -0.38, -4.55, 1.67]], "0": [["As", -2.02, -0.92, -2.01], ["Sb", 2.1, -0.91, 2.16], ["Sb", 1.53, 2.6, -1.34], ["Sb", -1.35, 2.59, 1.56], ["Al", -0.08, -2.01, -3.08], ["Al", -3.1, -2.01, -0.08], ["Al", 3.24, -1.96, -0.02], ["Al", -0.08, -1.96, 3.26], ["Sb", 1.5, -3.42, -1.44], ["Sb", -1.48, -3.42, 1.52], ["Al", 3.1, 1.12, -2.83], ["Al", -2.92, 1.12, 3.07], ["Al", -3.03, 1.05, -3.02], ["Sb", 1.61, -0.45, -4.39], ["Sb", -4.47, -0.44, 1.56], ["Al", 3.28, 1.1, 3.31]], "-1": [["As", -2.07, -1.57, -1.63], ["Sb", 1.91, -0.79, 2.4], ["Sb", 1.89, 2.44, -0.82], ["Sb", -1.14, 2.26, 2.15], ["Al", 0.09, -2.46, -2.5], ["Al", -2.88, -2.4, 0.55], ["Al", -2.86, 0.63, -2.44], ["Al", 3.3, -2.21, 0.68], ["Al", 3.33, 0.77, -2.25], ["Sb", 1.72, -3.77, -0.85], ["Sb", 1.75, -0.8, -3.77], ["Al", 0.2, -2.23, 3.74], ["Al", 0.25, 3.84, -2.3], ["Sb", -1.25, -3.79, 2.12], ["Sb", -1.23, 2.22, -3.82], ["Al", -2.7, 0.77, 3.66]]}}}, "notes": {"on all the methods": ["Charges from +3 to −1 were calculated, in a supercell of 48 atoms whose images lie 10.5 Å apart. There, at one mean-value k-point, away from Γ, VASP relaxed 84 defect structures with PBEsol, and then, with r²SCAN+rVV10, the best at each charge that the defect held. A relaxation stops, often at its first step in the second functional, once it is predicted to gain under 4 meV more in the first or 8 meV in the second (16 after its first step), and that gain is counted. One that runs out of steps may have up to 50 meV left. The size correction (after Kumagai and Oba) uses a static permittivity of 11.3. Of the structures in PBEsol, 52 began from random distortions, at charges of +3, +2, +1, 0 and −1. Where PBEsol left other forms near the best there, the lowest few were relaxed in r²SCAN+rVV10 too. Last, four in PBEsol began from the best structure of a nearby charge. That stage, with its finds carried to nearby charges, lowered the first supercell's own state by 0.11 eV at +3 and 0.11 eV at +2.", "With r²SCAN+rVV10, VASP also ran the states that are stable or nearly so in a larger supercell, of 96 atoms whose images lie 14.8 Å apart, but at a charge of +1, a carrier that was held in the first cell didn't stay localised there by our test, which can be too strict. So they all keep the first cell's energies, of which that state's is less sure than usual.", "At a charge of +1 at least one starting structure didn't settle, or moved atoms too far out for this cell, and is left out.", "This Ba has no valence electron left to give once the defect's charge is −1, so at +1 the further holes are on the host's atoms.", "Only the nearest neighbours are listed, so longer bonds may be left out.", "Every value leaves out spin–orbit coupling, which in r²SCAN+rVV10 narrows the host's gap by 0.18 eV (16%).", "The host was relaxed with its symmetry kept. On a coarser k-mesh that both codes took, VASP's gap with the supercell's PAW files differs from our DFT code's in HSE06 by +0.018 eV (+1.3%), and in DD-RSH-CAM by +0.088 eV (+6.0%). The conduction-band bottom is set by our DFT code's gap, so depths below it from VASP's cells would change by as much against VASP's own.", "DD-RSH-CAM's share of exact exchange comes from the electronic permittivity in r²SCAN, and wasn't made self-consistent. Fitted to the screening in the random-phase approximation on r²SCAN's bands, its inverse range is 1.16 Å⁻¹.", "The search can still miss a lower structure. In 91 settled defects of a random sample, twelve further random starting structures at each charge that they held lowered the least energy at some Fermi level by over 0.1 eV in 11, in r²SCAN's first supercell. The median of those falls was 0.4 eV (17% of the gap), and the largest 1.9 eV. Counting unstable charges too, 27 of 424 states fell by over 0.1 eV. This record's values include no such further random structures.", "At a charge of +3 and +2, the stage with random starts replaced the search's earlier state, for a gain of under 0.5 eV. That earlier state didn't go on to any larger supercell or hybrid, where it could be the lower. ", "These energies are the first supercell's alone, at one k-point. ", "To scale any error here, 0.1 eV is 7% of this crystal's gap in HSE06. The tests and other runs of ours that the methods' notes cite mostly used earlier builds of the programs."], "on r²SCAN+rVV10": ["Aligned by the mean electrostatic potential, HSE06's valence-band top lies 0.26 eV below r²SCAN+rVV10's, and its conduction-band bottom 0.04 eV above r²SCAN+rVV10's, whose gap is 1.13 eV with the supercell's settings. Unless it is said below, a deep level stays put while those edges move, so its depth changes by that edge's shift.", "At a charge of −1, it has 1 As at 3.07 Å, 3 Sb at 3.17 to 3.32 Å and 1 Al at 3.51 Å, where Al had 1 As at 2.51 Å and 3 Sb at 2.65 Å, and lies 0.9 Å off the site, and one As atom has moved 1.4 Å away from the defect's site. At a charge of 0, with one unpaired electron and 48% of the atoms' spin on one Sb, it has 1 As at 2.99 Å and 3 Sb at 3.14 to 3.31 Å, where Al had 1 As at 2.51 Å and 3 Sb at 2.65 Å, and lies 1.0 Å off the site, and one Sb atom has moved 0.9 Å away from the defect's site. At a charge of +1, it has 1 As at 2.96 Å, 3 Sb at 3.13 to 3.34 Å and 1 Al at 3.61 Å, where Al had 1 As at 2.51 Å and 3 Sb at 2.65 Å, and lies 1.0 Å off the site, and one Sb atom has moved 0.9 Å away from the defect's site.", "At a charge of +3 it or the atoms near it can rearrange, but the best such structure that was found misses being stable by 0.34 eV where it comes nearest: it has 2 As at 3.12 to 3.78 Å, 3 Sb at 3.30 to 3.40 Å and 2 Al at 3.55 to 3.59 Å, where Al had 1 As at 2.51 Å and 3 Sb at 2.65 Å, and lies 1.2 Å off the site, and 2 Sb atoms have moved 1.1 Å away from the defect's site, and two Sb have formed a bond of 3.00 Å.", "These energies put the crystal 26 meV per atom above its competing phases of other formulas, which is within the functional's error, so it is taken as level with them, which narrows the chemical potentials' range or fixes them.", "At a charge of 0 the defect can capture an electron from the conduction-band bottom, which frees 0.76 eV. The atoms then move, by 12.1 amu^½ Å in mass-weighted distance, and give 0.17 eV to phonons, so the emission peaks at 0.59 eV. Any error in HSE06's gap passes into these energies. So this capture's relaxation probably includes a step from one well to another, which one pair of parabolas doesn't describe, and no phonon energy, Huang–Rhys factor, barrier or width is given. In our tests of an earlier version of this method in GaN, emission peaks were 0.15 to 0.9 eV too low, or 4 to 26% of its gap. This capture's relaxation rests on one k-point in the first supercell, and has no usable check on more. ", "The supercell's shape and volume were held, and the strain around this Ba reaches its images, so the formation energies may be too high or too low.", "At a charge of +2, where it isn't stable, the last carriers may be the band's own, which only so small a cell holds near the defect. The level (+1/0) lies inside r²SCAN's own valence band, and would leave the gap if it moved with that edge to HSE06's.", "The chemical potentials rest on energies at 0 K in r²SCAN+rVV10, by our DFT code, of the elements, the host and any competing phases, each relaxed within its symmetry and searched for lower magnetic states in small cells. Those phases were picked from lists of known and predicted crystals by earlier calculations and learned potentials' estimates, so one may have been missed. Unmeasured cells that seem to be only the host with a little of the guest weren't counted."], "on HSE06": ["Our DFT code then relaxed the perfect cell and seven of the defect's structures in HSE06, on the same lattice but without dispersion forces. The perfect cell's atoms moved by up to 0.01 Å, which gained 0.00 eV, and the defect's structures were given the same moves beforehand. The valence-band top and the gap of 1.42 eV are HSE06's by our DFT code for the crystal's own cell, whose atoms were relaxed likewise, but on a k-mesh and with its symmetry kept. That hardly changed the gap.", "At each structure's end our DFT code searched for a lower electronic state, with the net spin free. The atoms were held in that search, so it can miss a state that is lower only once they have moved. At a charge of +1 the state that counts is that search's, with opposed moments and no net spin, and lies 0.12 eV below the state with two unpaired electrons from which the search began, which is part of its gain on relaxing.", "At a charge of +1 the defect was also relaxed from this hybrid's state at a charge of 0, with a further hole put on another Sb nearby, which gave the state that counts, whose gain on relaxing is from there.", "As the Fermi level rises through the gap, the defect's charge goes from +1 to 0, then −1. (+1/0) lies 0.07 eV above the valence-band top and 1.36 eV below the conduction-band bottom. (0/−1) lies 0.53 eV above the valence-band top and 0.89 eV below the conduction-band bottom.", "Counting from the valence-band top, the study from r²SCAN+rVV10's energies, in the same gap, has (+1/0) at 0.17 eV; (0/−1) at 0.67 eV.", "At a charge of −1, it has 1 As at 3.04 Å, 3 Sb at 3.18 to 3.26 Å and 1 Al at 3.53 Å, where Al had 1 As at 2.52 Å and 3 Sb at 2.65 Å, and lies 0.9 Å off the site, and one As atom has moved 1.3 Å away from the defect's site. At a charge of 0, with one unpaired electron and 45% of the atoms' spin on one Sb, it has 1 As at 2.97 Å and 3 Sb at 3.20 to 3.28 Å, where Al had 1 As at 2.52 Å and 3 Sb at 2.65 Å, and lies 0.9 Å off the site, and one Sb atom has moved 0.9 Å away from the defect's site. At a charge of +1, it has 1 As at 2.96 Å, 3 Sb at 3.16 to 3.33 Å and 1 Al at 3.59 Å, where Al had 1 As at 2.52 Å and 3 Sb at 2.65 Å, and lies 1.0 Å off the site, and one As atom has moved 0.9 Å away from the defect's site.", "At a charge of +3 it can rearrange, but the best such structure that was found misses being stable by 0.41 eV where it comes nearest: it has 1 As at 3.07 Å, 3 Sb at 3.36 Å and 2 Al at 3.57 to 3.61 Å, where Al had 1 As at 2.52 Å and 3 Sb at 2.65 Å, and lies 1.1 Å off the site, and 2 Sb atoms have moved 1.1 Å away from the defect's site, and two Sb have formed a bond of 2.96 Å.", "The defect's own relaxation in HSE06 gained 0.02 eV at +3, 0.02 eV at +2, 0.83 eV at +1, 0.01 eV at 0 and 0.01 eV at −1.", "At a charge of 0 the defect can capture an electron from the conduction-band bottom, which frees 0.89 eV. The atoms then move, by 11.9 amu^½ Å in mass-weighted distance, and give 0.17 eV to phonons, so the emission peaks at 0.72 eV. Any error in HSE06's gap passes into these energies. So this capture's relaxation probably includes a step from one well to another, which one pair of parabolas doesn't describe, and no phonon energy, Huang–Rhys factor, barrier or width is given. This hybrid's light, as it's calculated here, wasn't checked against measurement. This capture's relaxation rests on one k-point in the first supercell, and has no usable check on more. ", "The level (+1/0) lies so near the valence-band top that the charge +1 may not be stable.", "The search can miss holes that are trapped on separate anions, and the hybrid was given a further start for them only where its notes say so, on one choice of atoms. So a state with several holes may lie lower than any here, by some tenths of an eV or more, which would move or add levels on the valence band's side.", "A further hole began with its spin parallel to the others. "], "on DD-RSH-CAM": ["Our DFT code then relaxed the perfect cell and seven of the defect's structures in DD-RSH-CAM, on the same lattice but without dispersion forces. The perfect cell's atoms hardly moved. The valence-band top and the gap of 1.47 eV are DD-RSH-CAM's by our DFT code for the crystal's own cell, whose atoms were relaxed likewise, but on a k-mesh and with its symmetry kept. That hardly changed the gap. DD-RSH-CAM's share of exact exchange falls from 100% at short range to 10% at long range, which is the inverse of the crystal's electronic permittivity, and is half way between at 0.4 Å.", "At each structure's end our DFT code searched for a lower electronic state, with the net spin free. The atoms were held in that search, so it can miss a state that is lower only once they have moved. For the states that count it found none more than 0.03 eV lower.", "At a charge of +1 the defect was also relaxed from this hybrid's state at a charge of 0, with a further hole put on another Sb nearby, which gave no clearly lower state with that hole trapped.", "As the Fermi level rises through the gap, the defect's charge goes from +1 to 0, then −1. (+1/0) lies 0.09 eV above the valence-band top and 1.38 eV below the conduction-band bottom. (0/−1) lies 0.59 eV above the valence-band top and 0.88 eV below the conduction-band bottom.", "Counting from the valence-band top, the study from r²SCAN+rVV10's energies, in HSE06's gap of 1.4 eV, has (+1/0) at 0.17 eV; (0/−1) at 0.67 eV. That puts (+1/0) 1.25 eV and (0/−1) 0.76 eV below HSE06's conduction-band bottom.", "At a charge of −1, it has 1 As at 3.04 Å, 3 Sb at 3.17 to 3.25 Å and 1 Al at 3.52 Å, where Al had 1 As at 2.51 Å and 3 Sb at 2.65 Å, and lies 0.9 Å off the site, and one As atom has moved 1.3 Å away from the defect's site. At a charge of 0, with one unpaired electron and 43% of the atoms' spin on one Sb, it has 1 As at 2.97 Å and 3 Sb at 3.20 to 3.27 Å, where Al had 1 As at 2.51 Å and 3 Sb at 2.65 Å, and lies 1.0 Å off the site, and one Sb atom has moved 0.9 Å away from the defect's site. At a charge of +1, it has 1 As at 2.97 Å, 3 Sb at 3.18 to 3.32 Å and 1 Al at 3.59 Å, where Al had 1 As at 2.51 Å and 3 Sb at 2.65 Å, and lies 1.0 Å off the site, and one Sb atom has moved 0.9 Å away from the defect's site.", "At a charge of +3 it can rearrange, but the best such structure that was found misses being stable by 0.29 eV where it comes nearest: it has 1 As at 3.07 Å, 3 Sb at 3.35 Å and 2 Al at 3.56 to 3.60 Å, where Al had 1 As at 2.51 Å and 3 Sb at 2.65 Å, and lies 1.1 Å off the site, and 2 Sb atoms have moved 1.1 Å away from the defect's site, and two Sb have formed a bond of 2.97 Å.", "The defect's own relaxation in DD-RSH-CAM gained 0.01 eV at +3, 0.01 eV at +2, 0.01 eV at +1, 0.01 eV at 0 and 0.01 eV at −1.", "At a charge of 0 the defect can capture an electron from the conduction-band bottom, which frees 0.88 eV. The atoms then move, by 12.1 amu^½ Å in mass-weighted distance, and give 0.16 eV to phonons, so the emission peaks at 0.72 eV. Any error in DD-RSH-CAM's gap passes into these energies. So this capture's relaxation probably includes a step from one well to another, which one pair of parabolas doesn't describe, and no phonon energy, Huang–Rhys factor, barrier or width is given. This hybrid's light, as it's calculated here, wasn't checked against measurement. This capture's relaxation rests on one k-point in the first supercell, and has no usable check on more. ", "The level (+1/0) lies so near the valence-band top that the charge +1 may not be stable.", "The search can miss holes that are trapped on separate anions, and the hybrid was given a further start for them only where its notes say so, on one choice of atoms. So a state with several holes may lie lower than any here, by some tenths of an eV or more, which would move or add levels on the valence band's side."]}, "run_times": ["HSE06 single point, with a search for lower states, in our DFT code, 2 runs (48 atoms): 65 to 87 s each on 8 vCPUs (AMD EPYC).", "HSE06 relaxation, with a search for lower states, in our DFT code (48 atoms): 15 s on one H200.", "HSE06 band edges of the host in our DFT code (8 atoms): 7 s on 16 vCPUs (AMD EPYC).", "HSE06 relaxation of the host's own cell in our DFT code (8 atoms): 12 s on 8 vCPUs (Intel Xeon).", "HSE06 band edges of the host in our DFT code (8 atoms): 7 s on 8 vCPUs (AMD EPYC).", "HSE06 relaxation, with a search for lower states, in our DFT code, 7 runs (48 atoms): 182 to 832 s each on 8 vCPUs (AMD EPYC, Intel Xeon).", "DD-RSH-CAM single point, with a search for lower states, in our DFT code, 2 runs (48 atoms): 63 to 124 s each on 8 vCPUs (AMD EPYC).", "DD-RSH-CAM relaxation, with a search for lower states, in our DFT code, 8 runs (48 atoms): 78 to 1,796 s each on 8 vCPUs (AMD EPYC, Intel Xeon).", "DD-RSH-CAM band edges of the host in our DFT code (8 atoms): 8 s on 16 vCPUs (AMD EPYC).", "DD-RSH-CAM relaxation of the host's own cell in our DFT code (8 atoms): 22 s on 8 vCPUs (Intel Xeon).", "DD-RSH-CAM band edges of the host in our DFT code (8 atoms): 44 s on 8 vCPUs (Intel Xeon).", "HSE06 single point of a reference in our DFT code, 2 runs (1 atoms): 9 to 11 s each on 8 vCPUs (AMD EPYC).", "r²SCAN+rVV10 single point, with a search for lower states, in our DFT code, 4 runs (48 atoms): 34 to 94 s each on 8 vCPUs (AMD EPYC, Intel Xeon).", "r²SCAN+rVV10 single point of a reference in our DFT code, 2 runs (1 atoms): 4 s each on 8 vCPUs (AMD EPYC).", "G₀W₀ of the host in our DFT code (8 atoms): 25 s on 16 vCPUs (Intel Xeon).", "G₀W₀ of a doped supercell in our DFT code, 2 runs (48 atoms): 60 to 61 s each on 16 vCPUs (AMD EPYC)."]}